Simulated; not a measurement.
{"formula": "NH4K5Zn4Sn5S17", "space_group": "I-4m2", "property": "effective masses", "method": {"name": "r²SCAN+rVV10 without spin–orbit coupling or phonons, as the bare bands' conductivity masses, averaged over each edge's carriers at 300 K", "program": "The DFT code and BoltzTraP2 26.3.1", "known_error": "In our tests against HSE06 with spin–orbit coupling, r²SCAN's mean masses were 8% off for the electrons of 12 semiconductors and 13% off for the holes of nine, which were mostly too light."}, "notes": ["A carrier's mass is the harmonic mean over directions.", "The distance to the next band is the least at one k-point, among the states within 0.1 eV of the edge.", "Coordinates of k are in the reciprocal axes of the conventional cell.", "The remaining notes are on the crystal's structure and ground state.", "The gap in r²SCAN+rVV10 is typically 20 to 30% too narrow, by our tests."], "structure": {"cell": {"a": 13.813, "c": 9.343}, "sites": [["K", "2a", 0, 0, 0], ["K", "8g", 0.2636, 0.2636, 0], ["Zn", "8i", 0.1386, 0, 0.3583], ["Sn", "2c", 0, 0.5, 0.25], ["Sn", "8i", 0.224, 0, 0.7285], ["N", "2d", 0, 0.5, 0.75], ["H", "8i", 0.44, 0, 0.1855], ["S", "2b", 0, 0, 0.5], ["S", "8i", 0.2825, 0, 0.4886], ["S", "8i", 0.3585, 0, 0.9022], ["S", "16j", 0.1363, 0.1428, 0.7872]], "relaxed_in": "r²SCAN+rVV10", "starting_structure": "a measured one from the Crystallography Open Database"}, "values": {"electron_mass_mₑ": 0.37, "electron_masses_by_direction_mₑ": {"in the ab plane": 0.36, "along c": 0.38}, "electron_density_of_states_mass_mₑ": 0.35, "effective_density_of_conduction_states_at_300_K_per_cm3": 5.2e+18, "conduction_bottom_at": "Γ", "distance_to_the_next_conduction_band_eV": 0.88, "hole_mass_mₑ": 1.9, "hole_masses_by_direction_mₑ": {"in the ab plane": 2.0, "along c": 1.7}, "hole_density_of_states_mass_mₑ": 2.5, "effective_density_of_valence_states_at_300_K_per_cm3": 9.7e+19, "valence_top_at": "near k = (0, 0, 0.47)", "distance_to_the_next_valence_band_eV": 0.05}, "ground_state": {"method": "r²SCAN+rVV10", "program": "dft", "energy_above_hull_meV_per_atom": 17, "magnetic_order": "none"}, "run_times": {"this_property": ["r²SCAN+rVV10 single point with band energies, 6 runs (36 atoms, 3×3×3 k-mesh): from 12 s (bands at 1 k-point) to 3.1 min (bands at 320 k-points) on 16 vCPUs (AMD EPYC), summing to 9.0 min.", "BoltzTraP2, band interpolation and Boltzmann transport (36 atoms, 10 bands, 113 irreducible k-points): 4 s on 4 vCPUs (AMD EPYC).", "Together these used 2.4 vCPU-hours."]}}